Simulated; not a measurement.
{"material": "ZrO2 with Y on 12.5% of the cation sites and compensating vacancies on 3.12% of the O sites, with the dopants filling adjacent cation planes in turn, normal to the polar phase's b axis, stress-free", "wanted": "its permittivity, stiffness and piezoelectric constants", "series": ["ZrO2 with 4 Y on cation sites and 2 anion vacancies, in a cell of 32 formula units, stress-free: the dopants' arrangement changes", "ZrO2 with 4 X on cation sites and 2 anion vacancies, in a cell of 32 formula units, with the dopants filling adjacent cation planes in turn, normal to the polar phase's b axis, stress-free: the element X changes", "ZrO2 with 2n Y on cation sites and n anion vacancies, in a cell of 32 formula units, with the dopants filling adjacent cation planes in turn, normal to the polar phase's b axis, stress-free: the number n changes"], "method": "Plane-wave PAW DFT in our DFT code, at 0 K, in a neutral periodic cell of 32 formula units, Zr28Y4O62, with a smooth cutoff centred at 570 eV (510 in HSE06). Structures were searched with the learned potential PET-MAD, and relaxed on the forces of r²SCAN+rVV10. Vacancies and guest anions are on the lowest sites that a search of each stress-free phase found. The search for the tetragonal phase leans against forms in which Hf and Zr lose their eighth bond, so such a form can lie lower. The cell's edges are relaxed and its angles held, but for the monoclinic one. Values in r²SCAN, PBEsol, LDA and HSE06 are each relaxed again in that functional, on its own lattice. Gaps are between the last filled and the first empty level on four k-points that include Γ, after a search for lower electronic states. Optical permittivities and Born charges are by perturbation theory, on k-points that our DFT code refines. The ions' harmonic response, the stiffness and the Berry phases are by finite differences on the k-point (¼, ¼, ¼), and in HSE06 on those four points.", "definitions": "Permittivities are relative and at fixed strain, stiffnesses are at fixed field, and piezoelectric constants are the proper ones. All are those of one domain, with no part from moving walls, hopping defects or a change of phase. Axes 1, 2 and 3 are x, y and z, which lie along or near each cell's a, b and c. In the polar phase a is the long axis, and c points along the polarisation as counted from the fluorite structure. The tetragonal phase has a cell like the fluorite's, and its fourfold axis is that of its largest shift, which is usually a. d33f is along c, with the plane across it clamped. A mean is a third of the trace. The effective polar frequency is that at which one vibration with all the Born charges' strength would give the ions' part of the permittivity. The shifts are means along axis 3, for a field or a strain along it, and linearity is tested only there. Coordinations are Hoppe's effective ones.", "known_errors": ["Mean errors of r²SCAN+rVV10 against measurements at room temperature, with marks that were set beforehand: monoclinic and polar fluorites' static permittivity, 17% on 4 values (mark 25%); bulk yttria-stabilised zirconia's static permittivity, 21% on 4 values (mark 20%) and 44% on 1 change with doping, which misses; doped tetragonal and cubic films' static permittivity, 41% on 6 values (mark 25%), which misses; yttria-stabilised zirconia's optical permittivity, 9% on 1 value (mark 10%).", "For HfO2 and its alloys alone, the sizes were off by these amounts: static permittivity −31 to +145% (8 values).", "For ZrO2 and its alloys alone, the sizes were off by these amounts: static permittivity −11 to +27% (6 values); optical permittivity +9% (1 value).", "Laboratories differ by up to about half on these permittivities. Stiffnesses, piezoelectric constants, strained films and uncompensated vacancies weren't checked against measurements.", "Against denser k-meshes, in one or two doped cells, the semilocal permittivities, stiffnesses and e33 moved by 0.2% at most, and the shears' e by under 2%, but the one k-point splits tetragonal HfO2's two equal principal values by up to 6%.", "In 16 polar cells VASP, along our DFT code's patterns of shifts, differed on average by 2.9% in the ions' part of ε33, 3.7% in e33 and 0.6% in C33.", "In 3 doped hafnias, the standard deviation between two or three quasi-random arrangements was 0 to 2% in the monoclinic phase's mean static permittivity, 1 to 5% in the polar one's, 18 to 39% in the tetragonal one's and 7 to 43% in e33.", "In 5 doped zirconias, the standard deviation between two or three quasi-random arrangements was 0 to 1% in the monoclinic phase's mean static permittivity, 1 to 10% in the polar one's, 2 to 7% in the tetragonal one's and 3 to 32% in e33."], "doubts": ["Some of these results are doubtful; see the notes after them."], "phases": {"polar orthorhombic (Pca2₁)": {"mean_static_permittivity": {"r²SCAN+rVV10": 27.9, "r²SCAN": 28.1, "PBEsol": 29.2, "LDA": 36.4, "HSE06": 26.8}, "static_permittivity_11_22_33": {"r²SCAN+rVV10": [22.3, 27.3, 34.1], "r²SCAN": [22.6, 28.2, 33.4], "PBEsol": [23.6, 29.2, 34.7], "LDA": [24.0, 28.8, 56.3], "HSE06": [21.9, 27.0, 31.6]}, "mean_optical_permittivity": {"r²SCAN+rVV10": 4.87, "r²SCAN": 4.85, "PBEsol": 5.31, "LDA": 5.3, "HSE06": 4.52}, "e33_C_per_m2": {"r²SCAN+rVV10": -0.4, "r²SCAN": -0.39, "PBEsol": -0.38, "LDA": 1.37, "HSE06": -0.36}, "e31_C_per_m2": {"r²SCAN+rVV10": -0.27, "r²SCAN": -0.71, "PBEsol": -0.21, "LDA": 3.77, "HSE06": -0.79}, "e32_C_per_m2": {"r²SCAN+rVV10": -1.09, "r²SCAN": -1.13, "PBEsol": -1.01, "LDA": 0.1, "HSE06": -1.05}, "e15_C_per_m2": {"r²SCAN+rVV10": 0.07, "r²SCAN": 0.0, "PBEsol": 0.06, "LDA": 0.57, "HSE06": -0.02}, "e24_C_per_m2": {"r²SCAN+rVV10": 0.85, "r²SCAN": 0.81, "PBEsol": 0.88, "LDA": 1.2, "HSE06": 0.73}, "d33_pm_per_V": {"r²SCAN+rVV10": -0.1, "r²SCAN": 0.2, "PBEsol": -0.2, "LDA": 4.5, "HSE06": 0.3}, "d31_pm_per_V": {"r²SCAN+rVV10": 1.2, "r²SCAN": -0.8, "PBEsol": 1.3, "LDA": 28.9, "HSE06": -1.3}, "d32_pm_per_V": {"r²SCAN+rVV10": -2.9, "r²SCAN": -2.6, "PBEsol": -2.8, "LDA": -6.4, "HSE06": -2.2}, "d15_pm_per_V": {"r²SCAN+rVV10": 1.3, "r²SCAN": 0.0, "PBEsol": 1.2, "LDA": 17.8, "HSE06": -0.3}, "d24_pm_per_V": {"r²SCAN+rVV10": 13.3, "r²SCAN": 12.7, "PBEsol": 14.7, "LDA": 24.8, "HSE06": 11.0}, "d33f_pm_per_V": {"r²SCAN+rVV10": -0.85, "r²SCAN": -0.91, "PBEsol": -0.84, "LDA": 6.62, "HSE06": -0.8}, "C11_C22_C33_GPa": {"r²SCAN+rVV10": [335, 392, 388], "r²SCAN": [324, 387, 384], "PBEsol": [325, 378, 374], "LDA": [291, 403, 385], "HSE06": [325, 397, 393]}, "C23_C13_C12_GPa": {"r²SCAN+rVV10": [132, 105, 125], "r²SCAN": [128, 99, 118], "PBEsol": [129, 104, 123], "LDA": [132, 85, 118], "HSE06": [129, 96, 116]}, "C44_C55_C66_GPa": {"r²SCAN+rVV10": [68, 59, 87], "r²SCAN": [68, 56, 85], "PBEsol": [64, 56, 83], "LDA": [59, 47, 86], "HSE06": [71, 56, 87]}, "Hill_bulk_and_shear_moduli_GPa": {"r²SCAN+rVV10": [203, 88], "r²SCAN": [197, 87], "PBEsol": [197, 83], "LDA": [178, 78], "HSE06": [198, 89]}, "gap_eV": {"r²SCAN+rVV10": 4.26, "r²SCAN": 4.28, "PBEsol": 3.76, "LDA": 3.76, "HSE06": 5.43}, "lattice_constants_A": {"r²SCAN+rVV10": [5.251, 5.123, 5.124], "r²SCAN": [5.268, 5.134, 5.137], "PBEsol": [5.236, 5.112, 5.112], "LDA": [5.182, 5.077, 5.072], "HSE06": [5.251, 5.119, 5.121]}, "what_explains_them_in_r²SCAN+rVV10": {"volume_per_cation_site_A3": 34.46, "density_g_per_cm3": 5.875, "by_element": {"Y": {"coordination": 6.9, "bond_A": 2.288, "bader_charge_e": 2.25, "mean_born_charge_e": 4.02, "shift_against_O_pm_per_MV_per_cm": 1.26, "shift_against_O_pm_per_percent_of_strain": -0.43}, "Zr": {"coordination": 6.5, "bond_A": 2.141, "bader_charge_e": 2.68, "mean_born_charge_e": 5.3, "shift_against_O_pm_per_MV_per_cm": 1.34, "shift_against_O_pm_per_percent_of_strain": -0.42}, "O": {"coordination": 3.4, "bond_A": 2.154, "bader_charge_e": -1.36, "mean_born_charge_e": -2.65}}, "largest_shear_stress_that_the_held_shape_leaves_GPa": 0.8, "anions'_mean_polar_shift_A": 0.179, "vacancies'_and_guest_anions'_sites": [{"what": "anion vacancy", "bonded_sites": ["Y", "Zr", "Zr"], "nearest_dopant_A": 2.1, "nearest_vacancy_A": 2.7}, {"what": "anion vacancy", "bonded_sites": ["Y", "Zr", "Zr"], "nearest_dopant_A": 2.1, "nearest_vacancy_A": 2.7}], "effective_polar_frequency_per_cm": 274, "ions'_part_of_the_permittivity_33": {"linear": 29.2, "between fields of ±1 MV/cm": 29.7}, "with_the_ions_clamped": {"e33_C_per_m2": 0.44, "C33_GPa": 420}, "ions'_part_of_e33_C_per_m2": {"linear": -0.84, "between strains of ±0.5%": -0.84}}}, "tetragonal (P4₂/nmc)": {"mean_static_permittivity": {"r²SCAN+rVV10": 32.9, "r²SCAN": 34.8, "PBEsol": 36.5, "LDA": 31.2, "HSE06": 28.9}, "static_permittivity's_principal_values": {"r²SCAN+rVV10": [26.1, 33.2, 39.5], "r²SCAN": [27.8, 38.2, 38.4], "PBEsol": [28.8, 34.3, 46.2], "LDA": [26.5, 30.3, 36.7], "HSE06": [24.0, 30.2, 32.6]}, "mean_optical_permittivity": {"r²SCAN+rVV10": 4.93, "r²SCAN": 4.9, "PBEsol": 5.37, "LDA": 5.37, "HSE06": 4.56}, "Hill_bulk_and_shear_moduli_GPa": {"r²SCAN+rVV10": [191, 66]}, "gap_eV": {"r²SCAN+rVV10": 4.4, "r²SCAN": 4.42, "PBEsol": 3.87, "LDA": 3.87, "HSE06": 5.53}, "lattice_constants_A": {"r²SCAN+rVV10": [5.161, 5.133, 5.13], "r²SCAN": [5.184, 5.145, 5.141], "PBEsol": [5.142, 5.12, 5.118], "LDA": [5.089, 5.08, 5.078], "HSE06": [5.17, 5.129, 5.13]}, "share_of_Hf_and_Zr_with_eight_bonds_of_those_that_vacancies_allow": {"r²SCAN+rVV10": 0.71, "r²SCAN": 0.71, "PBEsol": 0.71, "LDA": 0.76, "HSE06": 0.48}, "what_explains_them_in_r²SCAN+rVV10": {"volume_per_cation_site_A3": 33.98, "density_g_per_cm3": 5.959, "by_element": {"Y": {"coordination": 7.4, "bond_A": 2.299, "bader_charge_e": 2.25, "mean_born_charge_e": 4.02, "shift_against_O_pm_per_MV_per_cm": 1.0}, "Zr": {"coordination": 6.8, "bond_A": 2.155, "bader_charge_e": 2.69, "mean_born_charge_e": 5.35, "shift_against_O_pm_per_MV_per_cm": 1.14}, "O": {"coordination": 3.5, "bond_A": 2.171, "bader_charge_e": -1.36, "mean_born_charge_e": -2.68}}, "largest_shear_stress_that_the_held_shape_leaves_GPa": 0.5, "anions'_mean_tetragonal_shift_along_a_b_c_A": [0.17, 0.05, 0.06], "vacancies'_and_guest_anions'_sites": [{"what": "anion vacancy", "bonded_sites": ["Y", "Y", "Zr", "Zr"], "nearest_dopant_A": 2.1, "nearest_vacancy_A": 5.7}, {"what": "anion vacancy", "bonded_sites": ["Zr", "Zr", "Zr", "Zr"], "nearest_dopant_A": 4.0, "nearest_vacancy_A": 5.7}], "effective_polar_frequency_per_cm": 250, "ions'_part_of_the_permittivity_33": {"linear": 28.5, "between fields of ±1 MV/cm": 28.6}}}, "monoclinic (P2₁/c)": {"mean_static_permittivity": {"r²SCAN+rVV10": 19.3, "r²SCAN": 19.7, "PBEsol": 20.1, "LDA": 18.9, "HSE06": 19.0}, "static_permittivity's_principal_values": {"r²SCAN+rVV10": [16.6, 20.4, 21.0], "r²SCAN": [17.0, 20.8, 21.3], "PBEsol": [17.3, 21.2, 21.9], "LDA": [16.2, 19.8, 20.6], "HSE06": [16.6, 19.9, 20.4]}, "mean_optical_permittivity": {"r²SCAN+rVV10": 4.72, "r²SCAN": 4.69, "PBEsol": 5.11, "LDA": 5.11, "HSE06": 4.36}, "Hill_bulk_and_shear_moduli_GPa": {"r²SCAN+rVV10": [165, 83]}, "gap_eV": {"r²SCAN+rVV10": 3.96, "r²SCAN": 4.01, "PBEsol": 3.55, "LDA": 3.5, "HSE06": 5.13}, "lattice_constants_A": {"r²SCAN+rVV10": [5.306, 5.177, 5.247], "r²SCAN": [5.338, 5.2, 5.248], "PBEsol": [5.307, 5.177, 5.23], "LDA": [5.254, 5.134, 5.196], "HSE06": [5.331, 5.196, 5.224]}, "what_explains_them_in_r²SCAN+rVV10": {"angles_deg": [90.0, 90.0, 98.7], "volume_per_cation_site_A3": 35.62, "density_g_per_cm3": 5.684, "by_element": {"Y": {"coordination": 6.1, "bond_A": 2.239, "bader_charge_e": 2.22, "mean_born_charge_e": 3.92, "shift_against_O_pm_per_MV_per_cm": 0.52}, "Zr": {"coordination": 6.6, "bond_A": 2.14, "bader_charge_e": 2.68, "mean_born_charge_e": 5.22, "shift_against_O_pm_per_MV_per_cm": 0.6}, "O": {"coordination": 3.4, "bond_A": 2.149, "bader_charge_e": -1.35, "mean_born_charge_e": -2.61}}, "largest_shear_stress_that_the_held_shape_leaves_GPa": 0.4, "vacancies'_and_guest_anions'_sites": [{"what": "anion vacancy", "bonded_sites": ["Y", "Y", "Zr"], "nearest_dopant_A": 2.1, "nearest_vacancy_A": 4.0}, {"what": "anion vacancy", "bonded_sites": ["Y", "Zr", "Zr"], "nearest_dopant_A": 2.1, "nearest_vacancy_A": 4.0}], "effective_polar_frequency_per_cm": 338, "ions'_part_of_the_permittivity_33": {"linear": 15.5, "between fields of ±1 MV/cm": 15.5}}}}, "changes": {"from": "ZrO2 with Y on 12.5% of the cation sites and compensating vacancies on 3.12% of the O sites, stress-free", "the polar phase's mean static permittivity": {"r²SCAN+rVV10": 2.1, "r²SCAN": 2.0, "PBEsol": 2.4, "LDA": 8.2, "HSE06": 1.8, "methods_agree_on_the_sign": "yes"}, "the polar phase's e33, in C/m²": {"r²SCAN+rVV10": 0.62, "r²SCAN": 0.45, "PBEsol": 0.59, "LDA": 2.33, "HSE06": 0.37, "methods_agree_on_the_sign": "yes"}, "the polar phase's d33 with its plane clamped, in pm/V": {"r²SCAN+rVV10": 1.85, "r²SCAN": 1.31, "PBEsol": 1.82, "LDA": 9.08, "HSE06": 1.09, "methods_agree_on_the_sign": "yes"}, "the tetragonal phase's mean static permittivity": {"r²SCAN+rVV10": -1.9, "r²SCAN": -0.6, "PBEsol": -2.3, "LDA": -1.0, "HSE06": -4.9, "methods_agree_on_the_sign": "yes"}, "the monoclinic phase's mean static permittivity": {"r²SCAN+rVV10": 0.0, "r²SCAN": -0.1, "PBEsol": -0.1, "LDA": -0.1, "HSE06": 0.0, "methods_agree_on_the_sign": "too close to tell"}}, "r²SCAN+rVV10_structure_of_the_polar_phase": {"cell_A": [[10.503, 0.0, 0.0], [0.0, 10.246, 0.0], [0.0, 0.0, 10.248]], "fractional_positions": {"Y": "0.0025 0.9926 0.0040; 0.9917 0.9906 0.5012; 0.7575 0.9978 0.2465; 0.2495 0.0014 0.2512", "Zr": "0.0152 0.7532 0.7487; 0.0113 0.7606 0.2483; 0.9876 0.4898 0.0032; 0.9822 0.5019 0.4885; 0.0095 0.2670 0.7511; 0.0056 0.2582 0.2679; 0.7565 0.9821 0.7488; 0.7370 0.7600 0.0005; 0.7380 0.7601 0.4970; 0.7664 0.4919 0.7465; 0.7580 0.5028 0.2404; 0.7358 0.2561 0.0069; 0.7340 0.2647 0.4813; 0.4862 0.9877 0.0036; 0.4825 0.9901 0.5045; 0.5153 0.7512 0.7520; 0.5099 0.7612 0.2510; 0.4867 0.4887 0.9993; 0.4872 0.4979 0.5002; 0.5237 0.2508 0.7508; 0.5088 0.2602 0.2515; 0.2666 0.9832 0.7610; 0.2356 0.7507 0.0005; 0.2378 0.7567 0.4986; 0.2675 0.4834 0.7496; 0.2600 0.4972 0.2462; 0.2334 0.2574 0.0062; 0.2602 0.2529 0.4902", "O": "0.8648 0.8714 0.8723; 0.8761 0.8489 0.6270; 0.8667 0.8604 0.3756; 0.8806 0.8473 0.1224; 0.9322 0.5891 0.8241; 0.8167 0.5922 0.5720; 0.9264 0.5983 0.3214; 0.8183 0.5891 0.0660; 0.8683 0.3478 0.8705; 0.8962 0.3607 0.6138; 0.8541 0.3793 0.3689; 0.8866 0.3599 0.1263; 0.9144 0.1014 0.6902; 0.8860 0.1372 0.3832; 0.8403 0.1107 0.0776; 0.6140 0.8857 0.8730; 0.6349 0.8878 0.6242; 0.6061 0.8921 0.3788; 0.6286 0.8845 0.1193; 0.6839 0.6541 0.8218; 0.5686 0.6570 0.5756; 0.6794 0.6613 0.3231; 0.5722 0.6488 0.0756; 0.6171 0.3871 0.8731; 0.6437 0.3881 0.6219; 0.6115 0.3947 0.3737; 0.6311 0.3893 0.1254; 0.6884 0.1467 0.8405; 0.6013 0.1380 0.5931; 0.6502 0.1574 0.3403; 0.5784 0.1468 0.0903; 0.3684 0.8494 0.8770; 0.3877 0.8576 0.6294; 0.3671 0.8600 0.3817; 0.3841 0.8548 0.1241; 0.4335 0.5835 0.8223; 0.3164 0.5854 0.5753; 0.4291 0.5970 0.3253; 0.3220 0.5880 0.0733; 0.3633 0.3462 0.8707; 0.4024 0.3540 0.6201; 0.3624 0.3696 0.3684; 0.3826 0.3547 0.1201; 0.4329 0.0883 0.8264; 0.3163 0.0969 0.5987; 0.4021 0.1237 0.3605; 0.3301 0.0971 0.0670; 0.1212 0.8748 0.8709; 0.1427 0.8867 0.6286; 0.1144 0.8752 0.3752; 0.1351 0.8750 0.1228; 0.1830 0.6439 0.8254; 0.0709 0.6500 0.5802; 0.1764 0.6477 0.3324; 0.0730 0.6453 0.0799; 0.1176 0.3896 0.8786; 0.1479 0.3486 0.6316; 0.1135 0.3886 0.3778; 0.1328 0.3886 0.1276; 0.1425 0.1346 0.8502; 0.1346 0.1378 0.3954; 0.0968 0.1437 0.1339"}}, "notes_on_the_results": {"doubts": ["In every method the polar cell lies 34 to 39% of the way from the pure phase to the tetragonal phase, so its piezoelectric constants can be far from an undistorted one's.", "The methods disagree widely on the polar phase's e33, in C/m²: from -0.4 to 1.37.", "In every method the tetragonal cell has distorted with the cell's own period, and only 48 to 76% of the Hf and Zr that could have eight bonds keep them. That can halve its permittivity."]}, "run_times": ["one phase's search with PET-MAD, and its r²SCAN+rVV10 relaxations in our DFT code, 6 runs (94 atoms): 762 to 5,638 s each on 8 vCPUs (AMD EPYC).", "r²SCAN+rVV10 relaxations and responses to fields and strains, for 3 phases, in our DFT code (94 atoms): 2,875 s on 16 vCPUs (AMD EPYC).", "the phases relaxed again in r²SCAN, in our DFT code, with steps from PET-MAD (94 atoms): 214 s on 8 vCPUs (AMD EPYC).", "r²SCAN relaxations and responses to fields and strains, for 3 phases, in our DFT code (94 atoms): 1,603 s on 16 vCPUs (AMD EPYC).", "the phases relaxed again in PBEsol, in our DFT code, with steps from PET-MAD (94 atoms): 158 s on 8 vCPUs (AMD EPYC).", "PBEsol relaxations and responses to fields and strains, for 3 phases, in our DFT code (94 atoms): 1,304 s on 16 vCPUs (AMD EPYC).", "the phases relaxed again in LDA, in our DFT code, with steps from PET-MAD (94 atoms): 179 s on 8 vCPUs (AMD EPYC).", "LDA relaxations and responses to fields and strains, for 3 phases, in our DFT code (94 atoms): 1,003 s on 16 vCPUs (AMD EPYC).", "HSE06 relaxations and responses to fields and strains, for 3 phases, in our DFT code (94 atoms): 309 s on one H200."]}